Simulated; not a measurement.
{"formula": "ZrTiBi", "space_group": "I4/mmm", "property": "surface energy and work function", "of": {"face": "(0 0 1)", "termination": "Zr, with Bi at 0.67 Å beneath it as cut"}, "method": {"name": "r²SCAN on a slab", "program": "dft", "known_error": "In our r²SCAN tests on four faces of Fe and Ni, work functions were 0.25 to 1.0 eV too low, and Fe's mean surface energy matched measurement; other magnets' are untested."}, "notes": ["The slab was started in the crystal's magnetic order, and no other was tried at the face.", "The surface stress is rough: in our test on one face of a metal, it went from 0.8 to 1.9 N/m with the mesh and the thickness.", "The moments are sizes, for each element's outermost atoms, however deep those lie. Each is within a sphere whose radius is about 0.4 of its atom's shortest bond, so a change in that bond at the face changes the value by that alone.", "The cut breaks 23.8 Zr–Zr (3.71 to 3.73 Å) and 11.9 Zr–Bi (3.00 Å) bonds per nm², for the two new faces together.", "The slab is bare and stoichiometric. A learned potential (PET-OMat) chose its cut and starting positions, from which r²SCAN relaxed it, with its middle held. A reconstruction may have been missed, and no other thickness was tried.", "The values leave out spin–orbit coupling."], "caution": "The crystal's structure or ground state is in some doubt; see the notes after the results.", "structure": {"cell": {"a": 4.101, "c": 15.692}, "sites": [["Zr", "4e", 0, 0, 0.1757], ["Ti", "4c", 0, 0.5, 0], ["Bi", "4e", 0, 0, 0.367]], "relaxed_in": "r²SCAN", "starting_structure": "a calculated one from the Open Quantum Materials Database", "slab": {"atoms": 24, "thickness_A": 15.7, "surface_cell": {"a": 5.77, "b": 5.83, "gamma": 90.0}}}, "values": {"surface_energy_J_per_m2": 1.0, "work_function_eV": 3.18, "tensile_surface_stress_averaged_over_directions_N_per_m": -2.8, "outer_atoms_move_out_from_slab_middle_A": {"Zr": -0.55}, "moment_within_spheres_of_topmost_atoms_μB": {"Ti": 0.58}, "their_moment_within_spheres_in_the_crystal_μB": {"Ti": 0.85}}, "ground_state": {"method": "r²SCAN", "program": "dft", "energy_above_hull_meV_per_atom": 9, "magnetic_order": "antiferromagnetic"}, "notes_on_the_results": {"notes": ["The remaining notes are on the crystal's structure and ground state.", "Only some starts reach its moments, and DFT often gives such a metal moments that the real one lacks, so this one's may not be real.", "In its magnetic order, a distortion strains the crystal by up to 0.4%, which is averaged out in the structure that is given."]}, "run_times": {"this_property": ["The learned potential PET-OMat, first guess at the structure, which DFT may not use (12 atoms): 8 s on 4 vCPUs (AMD EPYC).", "The learned potential PET-OMat, screening and relaxations of candidate slabs, 3 runs (at most 96 atoms): from 40 s (1 face) to 3.9 min (12 faces) on 16 vCPUs, summing to 7.0 min.", "r²SCAN relaxation in a fixed cell, 7 runs (spin-polarised, cell with vacuum): from 1.8 min (24 atoms, 49 k-points, 6 steps) to 36 min (36 atoms, 25 k-points, 10 steps) on 16 vCPUs (Intel Xeon), summing to 88 min.", "r²SCAN single point, 9 runs (spin-polarised): from 43 s (12 atoms, 1,200 k-points) to 16 min (36 atoms, 49 k-points, cell with vacuum) on 16 vCPUs, summing to 52 min.", "Together these used 39 vCPU-hours.", "These runs were for 6 cuts of its faces together."]}}